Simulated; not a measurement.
{"formula": "CoCO3", "space_group": "Pnma", "property": "relaxed structure and formation energy", "method": {"name": "r²SCAN+U (U = 2.3 eV on Co)", "program": "dft", "known_error": "On oxides and halides with a U in our tests, it missed measured formation enthalpies by 0.03 eV per atom and volumes by 1% on average. Its competing phases and elements may have used any of our builds. Put on one zero, their energies agreed within 0.13 meV per atom in nine of ten, but about one magnetic run in fifty ended in another state."}, "notes": ["A learned potential took the relaxation's first steps, and DFT finished it. No distortion of lower symmetry was looked for, except any that an order of spins or orbitals brings, so the crystal may be unstable against one.", "The hull is built from a list of measured and predicted phases of these elements, in the same method. Most of those were relaxed by a learned potential and then loosely by DFT, which in a few left the potential's cell as it was.", "The energies of the metals with a U, and of O₂, F₂ and Cl₂, each have a shift that is fitted to measured formation enthalpies.", "A label such as O1 counts that element's sites, in the structure's order.", "The formation energy is relative to Co's fitted energy, graphite and O₂'s fitted energy.", "In our tests on oxides, the gap in r²SCAN with a U missed measured ones by 0.5 eV on average, and was about as often too wide as too narrow.", "r²SCAN+U can choose the wrong magnetic order, or give one to a crystal that really has none."], "caution": "Some of these results are doubtful; see the notes after them.", "values": {"formation_energy_eV_per_atom": -1.489, "energy_above_hull_meV_per_atom": 34, "band_gap_eV": 3.47, "gap_is_direct": false, "least_direct_gap_eV": 3.49, "density_g_per_cm3": 4.08, "volume_Å3_per_atom": 9.67, "magnetic_order": "antiferromagnetic", "kind_of_order_is_decided_in_this_method": true, "net_moment_μB_per_formula_unit": 0.0, "dimensions_of_bonding": 3, "is_polar": false, "nearest_neighbours_Å": {"C–O": 1.27, "Co–O": 2.07}, "neighbours": {"Co": "6 O (2 at 2.07, 2 at 2.12 and 2 at 2.16 Å) [CoO₆ octahedron, angles 84 to 96°]", "C": "3 O (1 at 1.27 and 2 at 1.29 Å)", "O1": "1 C at 1.27 Å and 2 Co at 2.16 Å", "O2": "1 C at 1.29 Å and 2 Co at 2.07 and 2.12 Å"}, "shortest_distances_of_other_pairs_Å": {"Co–Co": 3.65}, "lowest_mixture_of_other_formulas": [{"formula": "CO2", "space_group": "Pa-3", "share_of_atoms": 0.6, "formation_energy_eV_per_atom": -1.463, "structure_is_from": "the Materials Project"}, {"formula": "CoO", "space_group": "P6_3mc", "share_of_atoms": 0.4, "formation_energy_eV_per_atom": -1.233, "structure_is_from": "the Materials Project"}], "energy_above_that_mixture_meV_per_atom": -117}, "measured": ["Measured on CoCO3 (R-3c): density 4.13 g/cm³ (given as relative density).", "Measured on CoCO3 (R-3c): formation enthalpy -713 kJ/mol (298 K).", "Measured on CoCO3 (R-3c): volume 9.39 Å³/atom (diffraction).", "Measured on CoCO3 (R-3c): volume 9.37 Å³/atom (diffraction)."], "structure": {"cell": {"a": 5.885, "b": 7.594, "c": 4.33}, "sites": [["Co", "4a", 0, 0, 0], ["C", "4c", 0.1312, 0.25, 0.4991], ["O", "4c", 0.0426, 0.25, 0.2304], ["O", "8d", 0.1806, 0.1033, 0.6333]], "relaxed_in": "r²SCAN+U (U = 2.3 eV on Co)", "before_relaxation": {"source": "a calculated one from the Open Quantum Materials Database", "space_group": "Pnma", "cell": {"a": 5.768, "b": 7.527, "c": 4.377}, "sites": [["Co", "4a", 0, 0, 0], ["C", "4c", 0.1291, 0.25, 0.4997], ["O", "4c", 0.046, 0.25, 0.2279], ["O", "8d", 0.1773, 0.1011, 0.6354]]}}, "notes_on_the_results": {"notes": ["Through its 6 O, Co shares corners with 6 Co (Co–O–Co 122 to 123°) and 6 C. Through its 3 O, C shares corners with 6 Co.", "The crystal lies 34 meV per atom above another structure of this formula, a measured one (COD 9007713) in space group R-3c. That structure has a formation energy of −1.523 eV per atom and 9.4 Å³ per atom, and is listed with 10 atoms in its primitive cell. On its own mesh of k-points, that structure's gap is 3.2 eV in r²SCAN+U (a full calculation may find another magnetic order, and a gap that differs by about 1 eV).", "The CoO in the mixture lies 4 meV per atom below its usual form, which is in space group Fm-3m (COD 1533087).", "Occupations of the d shells' natural orbitals, out of 1 for each spin, with U = 2.3 eV on Co: Co, majority 1.00 × 3, 0.99 × 2 and minority 1.00, 0.99, 0.11, 0.10, 0.04.", "The electrons with a U may settle in several states, and this is the lowest that a search found in this cell.", "The band gap is indirect, from Γ to a point near k = (0, 0.5, 0.23). The least direct gap lies at Γ. Here k is in the reciprocal axes of the conventional cell."]}, "run_times": {"relaxation_and_ground_state": ["The learned potential PET-OMat, first guess at the structure, which DFT may not use (20 atoms): 10 s on 4 vCPUs (AMD EPYC).", "r²SCAN+U single point, 20 runs: from 9 s (20 atoms, 48 k-points, light settings) to 38 s (40 atoms, 24 k-points, spin-polarised, light settings) on 4 vCPUs (AMD EPYC), summing to 7.2 min.", "r²SCAN+U single point, 9 runs (spin-polarised): from 9 s (20 atoms, 48 k-points, light settings) to 23 s (20 atoms, 200 k-points) on 16 vCPUs (AMD EPYC), summing to 2.4 min.", "r²SCAN+U search for the lowest filling of the orbitals, 2 runs (20 atoms, 18 k-points, spin-polarised, light settings): 24 s to 2.0 min each on 4 vCPUs (AMD EPYC).", "r²SCAN+U relaxation (20 atoms, 54 k-points, spin-polarised, 7 steps): 19 s on 16 vCPUs (AMD EPYC).", "r²SCAN+U single point with band energies, 2 runs (20 atoms, 200 k-points, spin-polarised): 16 s (bands at 14 k-points) and 25 s (bands at 118 k-points) on 16 vCPUs (AMD EPYC).", "Together these used 94 vCPU-minutes."]}}